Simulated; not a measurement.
{"material": "amorphous Si₅₀Ca₂₇B₁₄Y₉ oxynitride with 39% N", "nominal_atomic_percent": {"B": 5.95, "Ca": 11.48, "N": 22.41, "O": 35.06, "Si": 21.26, "Y": 3.83}, "how_its_cells_were_made": "The learned potential PET-MAD-S 1.6 cooled 6 melts of about 99 atoms (starting temperature 3700 to 4500 K) at 100 to 120 K/ps, with its pressure corrected to DFT's, to 45% of their starting temperature, and then to 300 K in a few ps. VASP, in r²SCAN+rVV10 without spin, then relaxed each glass's atoms and volume at 0 K. Springs kept the hot anions from pairing. So fast a quench leaves more disorder than a real glass has, and the composition may really crystallise or unmix.", "caution": "Some of these results are doubtful; see the notes after them.", "cells": 6, "density": {"method": "The volume that VASP's r²SCAN+rVV10 gave after the learned potential's quench.", "known_error": "It was 4% from the measured density (root mean square) in 45 oxide glasses and dense films.", "g_per_cm3": 2.99}, "thermal_conductivity": {"method": "Calculated by the harmonic theory of Allen and Feldman, in r²SCAN+rVV10 without spin, by our plane-wave PAW DFT code. That relaxed each cell's atoms again at its volume, to 0.003 eV/Å, and found its force constants by perturbation theory, at 500 eV and Γ. They were interpolated to 4×4×4 wavevectors, with the long-ranged forces of the Born charges. A mode's diffusivity sums its couplings to the others by the heat flux, and we gave that sum's delta function a Gaussian's standard deviation of 1.4 to 1.5 meV, which is four spacings of the lower half of the modes. The modes have Bose–Einstein statistics, and the structure is frozen at every temperature. Anharmonicity, the long free paths of sound waves, any electrons' heat and a film's interfaces are left out.", "known_error": "It usually reads low, and it failed its check on films. For about 55 bulk oxide glasses at room temperature, it gave a median 0.8 of the measured value, and 0.65 to 1.1 for eight in ten. About a quarter of those were measured as diffusivities, which we multiplied by our own heat capacities. For 19 oxide and nitride films the median was 0.8 too, but that range was 0.5 to 1.6, and it predicted the changes between one laboratory's films no better than assuming none. In–Zn and In–Ga–Zn oxides read 0.45 to 0.75, and no oxide of Hf or Zr could be checked. Other temperatures are nearly unchecked, and the cold values can be much lower still, as Si₃N₄'s was at 100 K.", "numerical_tests": "In tests on three to fourteen oxide cells each, other k-points, a higher cutoff or HSE06 moved the value at 300 K by under 2%. Twice the atoms moved Al₂O₃'s by 2%, and SiO₂'s by −1 ± 8%. VASP's force constants, with our own sum, agreed within 3% in two cells.", "cautions": ["Some of these results are doubtful; see the notes after them."], "at_300_k_w_per_m_k": 0.8, "its_standard_error_over_the_cells": 0.02, "by_cell_at_300_k_w_per_m_k": {"1": 0.85, "2": 0.744, "3": 0.81, "4": 0.765, "5": 0.801, "6": 0.832}, "thermal_diffusivity_at_300_k_mm2_per_s": 0.395, "by_temperature_w_per_m_k": {"100 K": 0.412, "150 K": 0.568, "200 K": 0.673, "250 K": 0.747, "300 K": 0.8, "400 K": 0.871, "500 K": 0.914, "600 K": 0.942}, "notes_on_the_results": {"cautions": ["In cell 3, some interpolated modes away from Γ are imaginary, and are left out."]}}, "minimum_thermal_conductivity": {"method": "Cahill and Pohl's formula, for comparison, with the speeds of sound from Voigt's averages of VASP's r²SCAN+rVV10 elastic constants. For those a learned potential proposed how the ions follow a strain.", "known_error": "For about 75 oxides and nitrides, the value at 300 K was a median 1.0 times the measured one, and 0.7 to 1.6 for eight in ten. Such cells' Young's moduli average about a fifth under the measured ones, so the speeds are probably a tenth low.", "longitudinal_and_transverse_speeds_km_per_s": [6.51, 3.55], "at_300_k_w_per_m_k": 1.1, "at_high_temperature_w_per_m_k": 1.4}, "thermodynamics": {"method": "Our harmonic sums over the same r²SCAN+rVV10 modes of our DFT code, at constant volume.", "known_error": "They weren't checked against measurements. They leave out anharmonicity, expansion, the glass transition and the configurational entropy.", "heat_capacity_j_per_g_k": {"100 K": 0.248, "150 K": 0.39, "200 K": 0.505, "250 K": 0.6, "300 K": 0.677, "400 K": 0.79, "500 K": 0.864, "600 K": 0.914}, "vibrational_entropy_at_300_k_j_per_k_and_mole_of_atoms": 15.1, "zero_point_energy_mev_per_atom": 95.4}, "vibrations": {"method": "Our sums over the same harmonic r²SCAN+rVV10 modes and Allen–Feldman diffusivities of our DFT code, with the cells pooled. A participation ratio is 1 where all atoms share a mode's energy equally.", "known_error": "They weren't checked against measurements. In four cells of various glasses, VASP's wavenumbers agreed within about 5 cm⁻¹ (root mean square). So small a cell describes the lowest band poorly, and overstates a localised mode's participation ratio.", "columns": ["per cent of the modes", "their mean diffusivity in mm²/s", "per cent of the conductivity at 300 K", "their mean participation ratio at Γ", "per cent of the infrared intensity at Γ, by the Born charges of every cell"], "by_wavenumber_per_cm": {"0 to 100": [5.0, 0.849, 16.9, 0.24, 0.6], "100 to 200": [14.6, 0.558, 31.1, 0.31, 2.9], "200 to 300": [14.6, 0.43, 22.3, 0.4, 5.7], "300 to 400": [12.4, 0.31, 12.2, 0.42, 5.5], "400 to 500": [11.0, 0.28, 8.5, 0.39, 8.1], "500 to 600": [8.3, 0.202, 3.9, 0.31, 6.3], "600 to 700": [5.5, 0.139, 1.4, 0.23, 4.1], "700 to 800": [5.8, 0.12, 1.1, 0.19, 6.9], "800 to 900": [6.0, 0.127, 0.9, 0.15, 15.9], "900 to 1000": [6.4, 0.168, 1.0, 0.16, 14.8], "1000 to 1100": [5.0, 0.177, 0.6, 0.12, 12.5], "1100 to 1200": [2.8, 0.132, 0.2, 0.06, 6.2], "1200 to 1300": [0.9, 0.067, 0.0, 0.04, 2.0], "1300 to 1400": [0.8, 0.047, 0.0, 0.03, 2.9], "1400 to 1500": [0.4, 0.048, 0.0, 0.03, 2.1], "1700 to 1800": [0.1, 0.03, 0.0, 0.02, 1.2], "1800 to 1900": [0.4, 0.041, 0.0, 0.02, 2.4]}}, "dielectric_response": {"method": "Perturbation theory in r²SCAN+rVV10 by our DFT code, on a shifted 2×2×2 mesh, with the ions' part from the harmonic modes at Γ. One soft mode can dominate that part in a cell, so these are medians over every cell.", "known_error": "These weren't themselves checked against measurements. In 356 oxide cells both constants were a median 2% above those of a method in VASP, whose static constant erred by about 25% against measured oxides. That one was 1.6 to 1.8 times too high for five of nine films with much La or Zr, and only 0.4 to 0.6 of the four highest measured constants, those of Nb₂O₅, SrTa₂O₆, LaLuO₃ and a bismuth borate.", "electronic_dielectric_constant": 3.23, "static_dielectric_constant": 9.83, "mean_born_charges_e": {"B": 1.85, "Ca": 2.41, "N": -2.23, "O": -1.95, "Si": 3.11, "Y": 3.63}}, "notes_on_the_results": {"caution": ["In these cells, as last relaxed in r²SCAN+rVV10 by our DFT code, boron has only two neighbours within 2 Å at 10 of 36 sites. The learned potential's fast quench often leaves such atoms, which a real glass needn't have. In r²SCAN+rVV10, cells with them typically have a harmonic mode at 1,800 to 2,100 cm⁻¹, which cells without them lack."]}, "run_times": ["r²SCAN+rVV10 relaxation, perturbation theory with a field and Allen–Feldman sums in our DFT code, 6 runs (98 to 101 atoms): 376 to 529 s each on 16 vCPUs (AMD EPYC)."]}